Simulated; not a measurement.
{"formula": "TiMnRuSn", "space_group": "I-4m2", "property": "Mössbauer parameters", "of": {"nucleus": "119Sn"}, "method": {"name": "r²SCAN", "program": "dft", "known_error": "In our tests its isomer shifts missed 27 measured ones by 0.12 mm/s on average, and its splittings were typically a quarter off, and too large for tin(II)."}, "notes": ["The parameters are for atoms at rest. Velocities are for the γ ray of 23.87 keV. The splitting has the sign of eQVzz, for the excited level's tabulated quadrupole moment Q of −132 mb (Stone, IAEA, INDC(NDS)-0833, 2021).", "The hyperfine field rests on the calculated magnetic order, leaves out its orbital and dipolar parts, and isn't given as a value. At Sb in Pd₂MnSb it was 15% too large (Phys. Rev. C 13, OSTI 7362589).", "The isomer shift is against CaSnO₃ or SnO₂, from the density at the nucleus by a straight line that is fitted to the measured shifts of 27 sites. How well it ranks similar crystals hasn't been tested.", "Spin–orbit coupling is left out, which can move the gradients at and beside Sn. In our tests it moved some heavy elements' by next to nothing, and Bi's in Bi₂Se₃ by over half.", "The gradients are those of the magnetic state, whose order, uneven filling of the orbitals or slight distortion can give a site a gradient or an asymmetry that the structure's symmetry forbids.", "The remaining notes are on the crystal's structure and ground state.", "r²SCAN can choose the wrong magnetic order, or give one to a crystal that really has none."], "caution": "The crystal's structure or ground state is in some doubt; see the notes after the results.", "values": {"sites": {"Sn": {"isomer_shift_mm_per_s": 1.24, "quadrupole_splitting_mm_per_s": 0.22, "Vzz_1e21_V_per_m2": -2.68, "asymmetry": 0.2, "Vzz_axis": "along c (towards a neighbouring Ti)", "contact_hyperfine_field_T": null}}}, "structure": {"cell": {"a": 4.564, "c": 6.072}, "sites": [["Ti", "2a", 0, 0, 0], ["Mn", "2c", 0, 0.5, 0.25], ["Ru", "2d", 0, 0.5, 0.75], ["Sn", "2b", 0, 0, 0.5]], "relaxed_in": "r²SCAN", "starting_structure": "a calculated one from the Open Quantum Materials Database"}, "ground_state": {"method": "r²SCAN", "program": "dft", "energy_above_hull_meV_per_atom": 78, "magnetic_order": "antiferromagnetic"}, "notes_on_the_results": {"notes": ["At Sn the calculation gives a contact hyperfine field of zero.", "By Löwdin's projections, Sn's valence shell holds 1.33 s and 3.30 p electrons, of which the p orbital along the axis of Vzz holds 1.11 electrons, and the two across it 1.09 each on average. These counts move charge from anions to cations, so they compare only between sites with like neighbours, and to about 0.03 electron. In our tests an imbalance of under 0.2 electron followed the gradient poorly. In a few test crystals an s electron was worth about +3.6 mm/s of shift, and a p electron −0.4.", "The remaining notes are on the crystal's structure and ground state.", "The crystal's relaxation began in space group F-43m with 4 atoms in the primitive cell, and didn't keep that symmetry.", "Calculated moments can open a gap as narrow as this crystal's in one that is really a metal, as r²SCAN's do in TaSe₂, though a real gap may also be wider."]}, "run_times": {"this_property": ["r²SCAN single point with electric field gradients (16 atoms, 864 k-points, spin-polarised): 47 s on 16 vCPUs (AMD EPYC).", "r²SCAN single point (16 atoms, 864 k-points, spin-polarised): 65 s on 16 vCPUs (AMD EPYC).", "Together these used 30 vCPU-minutes."]}}